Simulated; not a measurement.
{"property": "core-level binding energies and their shifts (XPS)", "surface": "bare β-Si₃N₄(0001)", "species": "CCTBA (dicobalt hexacarbonyl tert-butylacetylene), after a reaction on the surface. It is split into C12H9Co2O6 (bonded to the surface's N and Si) and H (bonded to the surface's N). Within the adsorbate 1 C–H bond opened.", "structure_from": "r²SCAN+rVV10 in our DFT code relaxed it, after a search with a learned potential. That search was for the whole adsorbate and met this product on the way, so other products may lie lower, and the barrier to it wasn't calculated. In that functional it lies at -7.51 eV from the clean slab and the free adsorbate.", "series": ["Core levels of the products of the adsorption of CCTBA on β-Si₃N₄(0001), changing how the surface is ended"], "slab": "The slab was cut from the bulk crystal, with five atomic planes. Its lowest layers are held at the bulk's places, and their cut bonds are capped with H. Its top was annealed with the learned potential PET-MAD-S 1.6, and r²SCAN+rVV10 then chose among several forms. Here its cell has 45 Si, 60 N, 28 H, 12 C, 2 Co and 6 O in all, on 1.50 nm², which makes 0.67 of the added species per nm². This is the cleaved face, whose threefold Si and twofold N atoms have states in the gap. The crystal's own narrow channels run straight through the slab, to its held back. The clean face is metastable, as a rearranged form of a slab of 123 atoms lies about 1.5 eV lower in r²SCAN+rVV10.", "definition": "A binding energy is the energy that takes one electron out of that atom's core shell, with the other electrons relaxed and the nuclei held, as in the main line of an X-ray photoelectron spectrum (XPS). It counts from the clean face's vacuum level, with the substrate's own lines held where they are on the clean face, as spectra are aligned in practice. A measured spectrum counts from the sample's Fermi level, and so lies several eV lower, so it's the distances between the lines here, the substrate's included, that compare with one. A shift is this line less the other, so that a positive one is a higher binding energy. Its initial-state part is the change in the depth of the shell's Kohn–Sham level without a hole, and its final-state part is the rest, which is negative where the hole is better screened. Satellites, multiplets and vibrations are left out.", "method": "Plane-wave PAW DFT in VASP 6.6.1, in r²SCAN, HSE06 and PBEsol, all on that one structure, with a cutoff of 450 eV, real-space projectors, Gaussian smearing of 0.05 eV, the Γ point, and the Coulomb kernel cut off across the vacuum. The PAW files are Si_GW, N_GW, H, C, Co and O. Each energy is the difference of two self-consistent total energies, with and without the hole (ΔSCF). The hole is spherical and has no spin, and the rest of the core is frozen. The runs have no spin. The electron leaves the slab. Our own classical correction turns the thin slab, with a hole in every cell, into a thick solid with one hole. It treats the hole as a charge in a layered dielectric (after Komsa and Pasquarello, Phys. Rev. Lett. 110, 095505, 2013), whose permittivity is the slab's own answer to a field in r²SCAN. With a hole the bands' fillings are held, with few or no empty bands, so VASP's warnings of too few bands and of their order are expected. The energy is minimised until a step gains under 3 meV, or for at most 16 steps (twice, if those still gain over 30), in PBEsol from the ground state's orbitals, and then in each other functional from the last one's. That aims at the state which grows out of the ground state, though where the hole pulls an empty level down, electrons can drift into it. Charges are Bader's, from critic2, and count the hole's own. They're only a rough guide to a shift, since a hole makes its atom's basin swell, and the border between two atoms of one element moves easily. So a species' gain of Bader electrons overstates what the hole draws from the slab, most of all where its atom is bonded to the surface. A bond here is a distance within about 0.4 Å of the sum of two covalent radii.", "scale": "The calculation gives only differences, so each functional is made to match one measured line of each element, which no shift depends on: Co 2p3/2 at 778.06 eV from the Fermi level in CoTe₂ (as given by Shelke et al., 2025), with HSE06 made to match r²SCAN on CoCp(CO)2 gas instead; O 1s at 539.9 eV in H2O gas (as given by Ozaki et al., 2016); C 1s at 290.84 eV in CH4 gas (as given by Wang and Chong, 2025); Si 2p3/2 at 107.1 eV in SiH4 gas (our estimate from the 107.3 eV that Ozaki et al., 2016 give for Si 2p, which we take for the doublet's centre); N 1s at 405.52 eV in NH3 gas (as given by Jana and Herbert, 2023). ", "known_errors": "Our lab check was on OH, water and small molecules on oxides, half of them on TiO₂. r²SCAN missed 14 measured shifts between two lines of one element in one sample by 0.30 eV on average, or 11% of their mean size (HSE06 by 0.31 eV and PBEsol by 0.29 eV), and by 1.1 at most, and had the right sign in 14 of the 14 of 0.2 eV or more. It missed 4 distances between lines of unlike elements by 0.34 eV on average, or 0.16% (HSE06 by 0.26 eV and PBEsol by 0.53 eV), and by 0.5 at most. That met our own marks. It had no case like this one, with such a species on this sort of substrate, so these values' errors may be larger. A transition metal's own line in a compound is less sure: r²SCAN missed 6 measured shifts of Ti, Cr, Fe and Co between gases by 0.45 eV on average, or 18% (HSE06 by 0.30 eV). The scale of Co is set in a metallic crystal, and carries over to other materials less well. On such scales r²SCAN's binding energies of gases were off from measurements by -0.1 to +0.1 eV for Sn, -1.2 to -0.3 eV for Ti, -1.1 to -0.3 eV for Cr, +0.3 to +0.4 eV for Fe and +0.2 to +0.9 eV for Co (at most 0.3%), and no other element was tested. A distance between such a line and another element's has that error too, and shifts between like compounds should be surer. On the molecules by which we chose the PAW files, r²SCAN's shifts differed on average from those of all-electron PySCF, whose whole core relaxes, by 0.04 eV for Co (5%; 2 molecules; 0.17 eV in the final-state part alone), 0.03 eV for O (2%; 8 molecules; 0.05 eV in the final-state part alone), 0.05 eV for C (1%; 10 molecules; 0.03 eV in the final-state part alone), 0.18 eV for Si (7%; 6 molecules; 0.11 eV in the final-state part alone) and 0.04 eV for N (1%; 8 molecules; 0.02 eV in the final-state part alone). In tests on a few insulators and semiconductors, a line moved by 0.03 eV on average and 0.16 at most with the holes twice as far apart, at the same coverage (21 holes, in PBEsol); by 0.03 eV on average and 0.10 at most with a thicker slab (9 holes, in PBEsol); by 0.01 eV on average and 0.08 at most with a finer k-mesh (15 holes, in PBEsol); by 0.03 eV on average and 0.13 at most with a cutoff of 600 eV and exact projectors (9 holes, in r²SCAN). Between our thin slabs of one compound, the distance of the substrate's own lines from each other varies by up to about 0.4 eV (0.7 in SrTiO₃). No shift of a surface species from a free molecule was checked against measurements, and such a one also has the error of the face's vacuum level. The lines are for this coverage, and include the field of the species in the other cells. In three PBEsol tests outside metals, a quarter of the coverage moved a line by 0.14 to 0.37 eV, or 14 to 27% of the species' change to the vacuum level. A line also depends on its structure: bonds 0.02 Å shorter moved one molecule's Hf 4f by 0.22 eV.", "not_calculated": "The lines of 1 further sort of atom in or beside the species.", "substrate": {"about": "Its own lines are of a hole on one atom near the clean slab's middle, which is only 3 Å under its outermost atoms, moved by their initial-state shifts to the mean of that element's atoms there.", "binding_energy_eV": {"Si 2p3/2": {"r²SCAN": 106.81, "HSE06": 106.81, "PBEsol": 106.73}, "N 1s": {"r²SCAN": 402.64, "HSE06": 402.66, "PBEsol": 402.81}}, "standard_deviation_of_those_atoms'_levels_in_r²SCAN_eV": {"Si": 0.15, "N": 0.25}, "electronic_permittivity_in_the_slab's_middle_in_r²SCAN": 4.2, "change_of_the_vacuum_level_from_the_clean_face's_in_r²SCAN_eV": -0.07}, "lines": [{"line": "Co 2p3/2", "atom": "Co1", "which_is": "Co in C12H9Co2O6, bonded to 5 C and Co", "atoms_like_it_with_itself": 2, "bond_lengths_ang": {"C": [1.74, 1.77, 1.9, 1.92, 1.95], "Co": [2.5]}, "height_over_the_clean_face's_outermost_heavy_atom_ang": 2.3, "binding_energy_eV": {"r²SCAN": 785.94, "HSE06": 785.9, "PBEsol": 785.88}, "shifts": [{"from": "free CCTBA's Co bonded to 5 C and Co", "eV": {"r²SCAN": -0.93, "HSE06": -0.75, "PBEsol": -0.98}, "initial-state_part_in_r²SCAN_eV": 0.15, "final-state_part_in_r²SCAN_eV": -1.08}], "in_r²SCAN": {"bader_charge_without_and_with_the_hole_e": [0.6, 0.41], "species'_gain_of_bader_electrons_with_the_hole": 0.28, "range_of_the_like_atoms'_initial-state_shifts_from_this_one_eV": [0.0, 0.07], "correction_for_the_hole's_images_already_included_eV": 2.25}}, {"line": "O 1s", "atom": "O2", "which_is": "O in C12H9Co2O6, bonded to C, and to Si of the surface", "atoms_like_it_with_itself": 2, "bond_lengths_ang": {"C": [1.32], "surface Si": [1.69]}, "height_over_the_clean_face's_outermost_heavy_atom_ang": 0.9, "binding_energy_eV": {"r²SCAN": 537.82, "HSE06": 537.77, "PBEsol": 537.91}, "shifts": [{"from": "free CCTBA's O bonded to C", "eV": {"r²SCAN": -1.7, "HSE06": -1.74, "PBEsol": -1.64}, "initial-state_part_in_r²SCAN_eV": -0.77, "final-state_part_in_r²SCAN_eV": -0.93}], "in_r²SCAN": {"bader_charge_without_and_with_the_hole_e": [-1.39, -0.82], "species'_gain_of_bader_electrons_with_the_hole": 0.3, "range_of_the_like_atoms'_initial-state_shifts_from_this_one_eV": [0.0, 0.39], "correction_for_the_hole's_images_already_included_eV": 2.11}}, {"line": "O 1s", "atom": "O3", "which_is": "O in C12H9Co2O6, bonded to C, and to Si of the surface", "atoms_like_it_with_itself": 1, "bond_lengths_ang": {"C": [1.23], "surface Si": [1.74]}, "height_over_the_clean_face's_outermost_heavy_atom_ang": 1.2, "binding_energy_eV": {"r²SCAN": 539.15, "HSE06": 539.02, "PBEsol": 539.19}, "shifts": [{"from": "free CCTBA's O bonded to C", "eV": {"r²SCAN": -0.37, "HSE06": -0.49, "PBEsol": -0.35}, "initial-state_part_in_r²SCAN_eV": 0.88, "final-state_part_in_r²SCAN_eV": -1.25}], "in_r²SCAN": {"bader_charge_without_and_with_the_hole_e": [-1.38, -0.85], "species'_gain_of_bader_electrons_with_the_hole": 0.23, "correction_for_the_hole's_images_already_included_eV": 2.17}}, {"line": "C 1s", "atom": "C4", "which_is": "C in C12H9Co2O6, bonded to O and Co, and to N of the surface", "atoms_like_it_with_itself": 2, "bond_lengths_ang": {"O": [1.3], "Co": [1.9], "surface N": [1.43]}, "height_over_the_clean_face's_outermost_heavy_atom_ang": 0.9, "doubt": "Its energy was slow to settle, probably as electrons drifted into a level that the hole pulls down. So every functional's value may include some or all of that transfer, and a measured line may be split, or lie higher. ", "binding_energy_eV": {"r²SCAN": 292.26, "HSE06": 292.64, "PBEsol": 292.36}, "shifts": [{"from": "free CCTBA's C bonded to O and Co (the mean of 6 such atoms, at 293.23 eV in r²SCAN, which lie from 293.15 to 293.38)", "eV": {"r²SCAN": -0.97, "HSE06": -0.95, "PBEsol": -0.88}, "initial-state_part_in_r²SCAN_eV": 0.95, "final-state_part_in_r²SCAN_eV": -1.92}], "in_r²SCAN": {"bader_charge_without_and_with_the_hole_e": [1.03, 0.15], "species'_gain_of_bader_electrons_with_the_hole": 0.8, "range_of_the_like_atoms'_initial-state_shifts_from_this_one_eV": [0.0, 0.1], "correction_for_the_hole's_images_already_included_eV": 2.16}}, {"line": "C 1s", "atom": "C5", "which_is": "C in C12H9Co2O6, bonded to C and 2 Co, and to Si of the surface", "atoms_like_it_with_itself": 1, "bond_lengths_ang": {"C": [1.35], "Co": [1.92, 1.96], "surface Si": [1.78]}, "height_over_the_clean_face's_outermost_heavy_atom_ang": 1.3, "binding_energy_eV": {"r²SCAN": 288.83, "HSE06": 288.85, "PBEsol": 289.13}, "shifts": [{"from": "free CCTBA's C bonded to H, C and 2 Co", "eV": {"r²SCAN": -1.35, "HSE06": -1.26, "PBEsol": -1.25}, "initial-state_part_in_r²SCAN_eV": -0.25, "final-state_part_in_r²SCAN_eV": -1.1}], "in_r²SCAN": {"bader_charge_without_and_with_the_hole_e": [-1.07, -1.58], "species'_gain_of_bader_electrons_with_the_hole": 0.29, "correction_for_the_hole's_images_already_included_eV": 2.22}}, {"line": "O 1s", "atom": "O6", "which_is": "O in C12H9Co2O6, bonded to C", "atoms_like_it_with_itself": 3, "bond_lengths_ang": {"C": [1.14]}, "height_over_the_clean_face's_outermost_heavy_atom_ang": 4.6, "doubt": "Its energy was slow to settle, probably as electrons drifted into a level that the hole pulls down. So every functional's value may include some or all of that transfer, and a measured line may be split, or lie higher. ", "binding_energy_eV": {"r²SCAN": 538.42, "HSE06": 538.46, "PBEsol": 538.45}, "shifts": [{"from": "free CCTBA's O bonded to C", "eV": {"r²SCAN": -1.1, "HSE06": -1.05, "PBEsol": -1.09}, "initial-state_part_in_r²SCAN_eV": 0.02, "final-state_part_in_r²SCAN_eV": -1.12}], "in_r²SCAN": {"bader_charge_without_and_with_the_hole_e": [-1.15, -0.69], "species'_gain_of_bader_electrons_with_the_hole": 0.25, "range_of_the_like_atoms'_initial-state_shifts_from_this_one_eV": [-0.03, 0.16], "correction_for_the_hole's_images_already_included_eV": 2.34}}, {"line": "C 1s", "atom": "C7", "which_is": "C in C12H9Co2O6, bonded to O and Co", "atoms_like_it_with_itself": 3, "bond_lengths_ang": {"O": [1.14], "Co": [1.77]}, "height_over_the_clean_face's_outermost_heavy_atom_ang": 3.7, "doubt": "Its energy was slow to settle, probably as electrons drifted into a level that the hole pulls down. So every functional's value may include some or all of that transfer, and a measured line may be split, or lie higher. ", "binding_energy_eV": {"r²SCAN": 292.09, "HSE06": 292.55, "PBEsol": 292.08}, "shifts": [{"from": "free CCTBA's C bonded to O and Co (the mean of 6 such atoms, at 293.23 eV in r²SCAN, which lie from 293.15 to 293.38)", "eV": {"r²SCAN": -1.14, "HSE06": -1.04, "PBEsol": -1.16}, "initial-state_part_in_r²SCAN_eV": 0.03, "final-state_part_in_r²SCAN_eV": -1.17}], "in_r²SCAN": {"bader_charge_without_and_with_the_hole_e": [1.0, 0.42], "species'_gain_of_bader_electrons_with_the_hole": 0.27, "range_of_the_like_atoms'_initial-state_shifts_from_this_one_eV": [-0.03, 0.23], "correction_for_the_hole's_images_already_included_eV": 2.29}}, {"line": "C 1s", "atom": "C8", "which_is": "C in C12H9Co2O6, bonded to O and Co", "atoms_like_it_with_itself": 1, "bond_lengths_ang": {"O": [1.23], "Co": [1.66]}, "height_over_the_clean_face's_outermost_heavy_atom_ang": 1.6, "doubt": "Its energy was slow to settle, probably as electrons drifted into a level that the hole pulls down. So every functional's value may include some or all of that transfer, and a measured line may be split, or lie higher. ", "binding_energy_eV": {"r²SCAN": 291.86, "HSE06": 292.08, "PBEsol": 291.98}, "shifts": [{"from": "free CCTBA's C bonded to O and Co (the mean of 6 such atoms, at 293.23 eV in r²SCAN, which lie from 293.15 to 293.38)", "eV": {"r²SCAN": -1.37, "HSE06": -1.5, "PBEsol": -1.26}, "initial-state_part_in_r²SCAN_eV": 0.82, "final-state_part_in_r²SCAN_eV": -2.19}], "in_r²SCAN": {"bader_charge_without_and_with_the_hole_e": [0.71, 0.07], "species'_gain_of_bader_electrons_with_the_hole": 0.31, "correction_for_the_hole's_images_already_included_eV": 2.24}}, {"line": "C 1s", "atom": "C9", "which_is": "C in C12H9Co2O6, bonded to 2 C and 2 Co", "atoms_like_it_with_itself": 1, "bond_lengths_ang": {"C": [1.35, 1.5], "Co": [1.95, 2.01]}, "height_over_the_clean_face's_outermost_heavy_atom_ang": 2.7, "binding_energy_eV": {"r²SCAN": 289.47, "HSE06": 289.51, "PBEsol": 289.69}, "shifts": [{"from": "free CCTBA's C bonded to 2 C and 2 Co", "eV": {"r²SCAN": -0.86, "HSE06": -0.77, "PBEsol": -0.87}, "initial-state_part_in_r²SCAN_eV": 0.32, "final-state_part_in_r²SCAN_eV": -1.18}], "in_r²SCAN": {"bader_charge_without_and_with_the_hole_e": [-0.3, -1.18], "species'_gain_of_bader_electrons_with_the_hole": 0.26, "correction_for_the_hole's_images_already_included_eV": 2.27}}, {"line": "C 1s", "atom": "C10", "which_is": "C in C12H9Co2O6, bonded to 3 H and C", "atoms_like_it_with_itself": 3, "bond_lengths_ang": {"H": [1.09, 1.09, 1.09], "C": [1.54]}, "height_over_the_clean_face's_outermost_heavy_atom_ang": 3.5, "binding_energy_eV": {"r²SCAN": 289.86, "HSE06": 289.86, "PBEsol": 289.85}, "shifts": [{"from": "free CCTBA's C bonded to 3 H and C", "eV": {"r²SCAN": -0.61, "HSE06": -0.57, "PBEsol": -0.64}, "initial-state_part_in_r²SCAN_eV": 0.26, "final-state_part_in_r²SCAN_eV": -0.87}], "in_r²SCAN": {"bader_charge_without_and_with_the_hole_e": [0.0, -1.08], "species'_gain_of_bader_electrons_with_the_hole": 0.15, "range_of_the_like_atoms'_initial-state_shifts_from_this_one_eV": [-0.21, 0.17], "correction_for_the_hole's_images_already_included_eV": 2.42}}, {"line": "Si 2p3/2", "atom": "Si11", "which_is": "surface Si bonded to 3 N, and to O of the species", "atoms_like_it_with_itself": 2, "bond_lengths_ang": {"N": [1.62, 1.75, 1.78], "species O": [1.69]}, "height_over_the_clean_face's_outermost_heavy_atom_ang": -0.3, "binding_energy_eV": {"r²SCAN": 106.61, "HSE06": 106.62, "PBEsol": 106.54}, "shifts": [{"from": "the substrate's own line", "eV": {"r²SCAN": -0.2, "HSE06": -0.19, "PBEsol": -0.19}, "initial-state_part_in_r²SCAN_eV": -0.28, "final-state_part_in_r²SCAN_eV": 0.08}], "in_r²SCAN": {"bader_charge_without_and_with_the_hole_e": [3.09, 3.1], "range_of_the_like_atoms'_initial-state_shifts_from_this_one_eV": [0.0, 0.22], "correction_for_the_hole's_images_already_included_eV": 2.02}}, {"line": "Si 2p3/2", "atom": "Si12", "which_is": "surface Si bonded to 3 N, and to O of the species", "atoms_like_it_with_itself": 1, "bond_lengths_ang": {"N": [1.69, 1.71, 1.72], "species O": [1.74]}, "height_over_the_clean_face's_outermost_heavy_atom_ang": -0.3, "binding_energy_eV": {"r²SCAN": 107.74, "HSE06": 107.79, "PBEsol": 107.61}, "shifts": [{"from": "the substrate's own line", "eV": {"r²SCAN": 0.94, "HSE06": 0.97, "PBEsol": 0.89}, "initial-state_part_in_r²SCAN_eV": 1.01, "final-state_part_in_r²SCAN_eV": -0.07}], "in_r²SCAN": {"bader_charge_without_and_with_the_hole_e": [3.09, 3.06], "correction_for_the_hole's_images_already_included_eV": 2.05}}, {"line": "N 1s", "atom": "N13", "which_is": "surface N bonded to 2 Si, and to C of the species", "atoms_like_it_with_itself": 1, "bond_lengths_ang": {"Si": [1.72, 1.75], "species C": [1.43]}, "height_over_the_clean_face's_outermost_heavy_atom_ang": -0.3, "binding_energy_eV": {"r²SCAN": 403.47, "HSE06": 403.54, "PBEsol": 403.63}, "shifts": [{"from": "the substrate's own line", "eV": {"r²SCAN": 0.83, "HSE06": 0.89, "PBEsol": 0.82}, "initial-state_part_in_r²SCAN_eV": 0.83, "final-state_part_in_r²SCAN_eV": 0.0}], "in_r²SCAN": {"bader_charge_without_and_with_the_hole_e": [-1.92, -1.55], "correction_for_the_hole's_images_already_included_eV": 2.07}}, {"line": "N 1s", "atom": "N14", "which_is": "surface N bonded to 2 Si, and to C of the species", "atoms_like_it_with_itself": 1, "bond_lengths_ang": {"Si": [1.76, 1.82], "species C": [1.36]}, "height_over_the_clean_face's_outermost_heavy_atom_ang": -0.2, "binding_energy_eV": {"r²SCAN": 404.03, "HSE06": 404.04, "PBEsol": 404.17}, "shifts": [{"from": "the substrate's own line", "eV": {"r²SCAN": 1.4, "HSE06": 1.38, "PBEsol": 1.35}, "initial-state_part_in_r²SCAN_eV": 1.56, "final-state_part_in_r²SCAN_eV": -0.16}], "in_r²SCAN": {"bader_charge_without_and_with_the_hole_e": [-1.9, -1.53], "correction_for_the_hole's_images_already_included_eV": 2.09}}, {"line": "N 1s", "atom": "N15", "which_is": "surface N bonded to H and 2 Si", "atoms_like_it_with_itself": 1, "bond_lengths_ang": {"H": [1.02], "Si": [1.67, 1.77]}, "height_over_the_clean_face's_outermost_heavy_atom_ang": -0.3, "binding_energy_eV": {"r²SCAN": 404.24, "HSE06": 404.31, "PBEsol": 404.25}, "shifts": [{"from": "the substrate's own line", "eV": {"r²SCAN": 1.6, "HSE06": 1.65, "PBEsol": 1.44}, "initial-state_part_in_r²SCAN_eV": 1.47, "final-state_part_in_r²SCAN_eV": 0.13}], "in_r²SCAN": {"bader_charge_without_and_with_the_hole_e": [-1.96, -1.58], "correction_for_the_hole's_images_already_included_eV": 2.03}}, {"line": "Si 2p3/2", "atom": "Si16", "which_is": "surface Si bonded to 3 N, and to C of the species", "atoms_like_it_with_itself": 1, "bond_lengths_ang": {"N": [1.73, 1.76, 1.79], "species C": [1.78]}, "height_over_the_clean_face's_outermost_heavy_atom_ang": -0.2, "binding_energy_eV": {"r²SCAN": 107.25, "HSE06": 107.27, "PBEsol": 107.16}, "shifts": [{"from": "the substrate's own line", "eV": {"r²SCAN": 0.44, "HSE06": 0.46, "PBEsol": 0.43}, "initial-state_part_in_r²SCAN_eV": 0.63, "final-state_part_in_r²SCAN_eV": -0.19}], "in_r²SCAN": {"bader_charge_without_and_with_the_hole_e": [3.02, 2.77], "correction_for_the_hole's_images_already_included_eV": 2.09}}], "agreement_of_the_functionals": {"shifts_whose_sign_they_agree_on": 16, "shifts_whose_sign_they_disagree_on": 0, "their_mean_span": "0.11 eV, or 11% of the shifts' mean size"}, "clean_face's_top_atoms'_binding_energies_in_r²SCAN_eV": ["N bonded to 3 Si, 0.0 Å deep: 404.16", "Si bonded to 3 N, 0.5 Å deep: 107.24", "N bonded to 2 Si, 0.2 Å deep: 401.74", "Si bonded to 4 N, 1.6 Å deep: 106.64", "N bonded to 3 Si, 1.7 Å deep: 402.12", "N bonded to 3 Si, 1.7 Å deep: 402.98"], "structure": {"about": "In Å, with z along the outward normal. The atoms with lines are numbered, and the rest of the species and the slab's nearest atoms follow.", "cell_ang": [[13.158, 0.0, 0.0], [-6.579, 11.395, 0.0], [0.0, 0.0, 24.0]], "atoms": ["Co1 0.00 0.00 0.00", "O2 3.48 3.62 -1.34", "O3 -0.56 3.35 -1.10", "C4 -1.20 0.43 -1.41", "C5 1.69 0.03 -0.92", "O6 2.74 3.00 2.32", "C7 -0.79 0.64 1.44", "C8 0.45 2.78 -0.70", "C9 1.90 -0.10 0.42", "C10 4.24 -0.29 1.24", "Si11 2.94 4.70 -2.52", "Si12 -1.27 2.76 -2.58", "N13 -0.73 1.12 -2.57", "N14 3.49 1.63 -2.44", "N15 1.38 -2.71 -2.53", "Si16 2.61 0.11 -2.44", "C 2.80 -0.80 1.39", "C 2.77 -2.31 1.07", "C 2.31 -0.60 2.83", "Co 1.70 1.83 -0.14", "C 2.34 2.48 1.38", "C 3.06 2.37 -1.38", "C -0.51 -1.65 0.14", "O -0.88 -2.74 0.20", "O -1.28 1.09 2.37", "O -2.49 0.28 -1.34", "H 4.90 -0.87 1.88", "H 4.32 0.76 1.52", "H 4.59 -0.40 0.21", "H 3.18 -2.50 0.07", "H 3.38 -2.85 1.79", "H 1.75 -2.71 1.11", "H 2.30 0.46 3.10", "H 1.31 -1.00 2.95", "H 2.98 -1.12 3.52", "H 1.01 -2.14 -1.77", "N 1.34 4.97 -2.54", "Si 3.04 -2.70 -2.75", "N -0.67 3.54 -3.95", "N -2.95 2.60 -2.32", "N 1.71 0.11 -3.92", "Si -0.03 0.28 -3.93", "N 3.55 3.94 -3.98", "Si -3.59 0.95 -2.54", "Si 0.32 -2.70 -3.94", "N 3.75 6.26 -2.24", "N 3.78 -1.24 -2.34", "Si 4.23 2.38 -3.93", "N -3.04 0.12 -3.98", "N -0.67 -1.31 -3.85", "N 3.51 -3.67 -4.00", "Si -3.76 4.02 -2.74", "Si -1.14 2.72 -5.42", "N -0.42 1.14 -5.40", "N 1.29 -2.71 -5.40", "N -0.69 -4.08 -3.96", "Si 0.40 4.96 -3.88", "Si 3.01 4.72 -5.41", "Si 5.39 6.26 -2.70"]}, "run_times": ["the ground state of a slab in VASP, in PBEsol and then r²SCAN and then HSE06, with its answer to a field (153 atoms): 2,098 s on 16 vCPUs (Intel Xeon).", "a core hole of a slab in VASP, in PBEsol and then r²SCAN and then HSE06, 16 runs (153 atoms): 990 to 2,490 s each on 16 vCPUs (AMD EPYC, Intel Xeon)."]}